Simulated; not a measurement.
{"formula": "SrLaPt8B2", "space_group": "P6/mmm", "property": "relaxed structure and formation energy", "method": {"name": "r²SCAN", "program": "our DFT code", "known_error": "On alloys and other crystals with few anions or none in our tests, it missed measured formation enthalpies by 0.05 eV per atom and volumes by 1.5% on average. Its competing phases and elements may have used any of our builds. Put on one zero, their energies agreed within 0.13 meV per atom in nine of ten, but about one magnetic run in fifty ended in another state."}, "notes": ["A learned potential took the relaxation's first steps, and DFT finished it. No distortion of lower symmetry was looked for, except any that an order of spins or orbitals brings, so the crystal may be unstable against one.", "The values with spin–orbit coupling rest on a further run, with no atom moved. All the others leave it out. In our tests on six compounds, our DFT code and VASP differed by 0.01 eV per atom on average in the coupling's effect on the formation energy.", "The hull is built from a list of measured and predicted phases of these elements, in the same method. Most of those were relaxed by a learned potential and then loosely by DFT, which in a few left the potential's cell as it was.", "In our tests the cohesive energies of 22 transition metals missed by 0.4 eV per atom on average, and a compound carries its elements' errors in proportion.", "The states at the Fermi level are averaged over about 0.1 eV.", "A label such as Pt1 counts that element's sites, in the structure's order."], "structure": {"cell": {"a": 5.532, "c": 7.603}, "sites": [["Sr", "1a", 0, 0, 0], ["La", "1b", 0, 0, 0.5], ["Pt", "2c", "1/3", "2/3", 0], ["Pt", "6i", 0.5, 0, 0.3007], ["B", "2d", "1/3", "2/3", 0.5]], "relaxed_in": "r²SCAN", "before_relaxation": {"source": "a calculated one from the Open Quantum Materials Database", "space_group": "P6/mmm", "cell": {"a": 5.562, "c": 7.66}, "sites": [["Sr", "1a", 0, 0, 0], ["La", "1b", 0, 0, 0.5], ["Pt", "2c", "1/3", "2/3", 0], ["Pt", "6i", 0.5, 0, 0.3017], ["B", "2d", "1/3", "2/3", 0.5]]}}, "values": {"formation_energy_eV_per_atom": -0.781, "energy_above_hull_meV_per_atom": 42, "cohesive_energy_eV_per_atom": 6.08, "band_gap_eV": 0.0, "states_at_fermi_level_per_eV_per_atom": 0.31, "unenhanced_sommerfeld_coefficient_mJ_per_K2_per_mol_of_atoms": 0.74, "density_g_per_cm3": 14.91, "volume_Å3_per_atom": 16.79, "magnetic_order": "none", "formation_energy_with_spin_orbit_eV_per_atom": -0.748, "band_gap_with_spin_orbit_eV": 0.0, "states_at_fermi_level_with_spin_orbit_per_eV_per_atom": 0.35, "dimensions_of_bonding": 3, "is_polar": false, "nearest_neighbours_Å": {"Pt–B": 2.2, "Pt–Pt": 2.77, "La–Pt": 3.15, "Sr–Pt": 3.19}, "neighbours": {"Sr": "18 Pt (6 at 3.19 and 12 at 3.59 Å) and 2 La at 3.80 Å", "La": "12 Pt at 3.15 Å, 6 B at 3.19 Å and 2 Sr at 3.80 Å", "Pt1": "9 Pt (6 at 2.79 and 3 at 3.19 Å) and 3 Sr at 3.19 Å", "Pt2": "2 B at 2.20 Å (93° apart), 7 Pt (4 at 2.77, 2 at 2.79 and 1 at 3.03 Å), 2 La at 3.15 Å and 2 Sr at 3.59 Å", "B": "6 Pt at 2.20 Å and 3 La at 3.19 Å [BPt₆La₃ tricapped trigonal prism]"}, "lowest_mixture_of_other_formulas": [{"formula": "LaPt6B2", "space_group": "P6/mmm", "share_of_atoms": 0.75, "formation_energy_eV_per_atom": -0.76, "structure_is_from": "Alexandria"}, {"formula": "SrPt2", "space_group": "Fd-3m", "share_of_atoms": 0.25, "formation_energy_eV_per_atom": -0.946, "structure_is_from": "the Materials Project"}], "energy_above_that_mixture_meV_per_atom": 26}, "notes_on_the_results": {"notes": ["The formation energy is relative to fcc Sr (ferromagnetic in r²SCAN, unlike the real metal; the moments lower that metal by about 8 meV per Sr atom), double hcp La, fcc Pt and α-rhombohedral B.", "The crystal lies 42 meV per atom above another structure of this formula, one from OQMD in space group P6/mmm too but with its atoms arranged differently. That structure has a formation energy of −0.823 eV per atom and 16.6 Å³ per atom, and is listed with 12 atoms in its primitive cell. On its own mesh of k-points, that structure's gap is zero in r²SCAN.", "No lower state came from starting with parallel or opposed spins."]}, "run_times": {"relaxation_and_ground_state": ["The learned potential PET-MAD, first guess at the structure, which DFT may not use (12 atoms): 14 s on 4 vCPUs (AMD EPYC).", "Our DFT code, r²SCAN single point, 10 runs (12 atoms): from 9 s (245 k-points, light settings) to 43 s (245 k-points, spin-polarised, light settings) on 4 vCPUs (Intel Xeon), summing to 3.1 min.", "Our DFT code, r²SCAN single point, 4 runs (24 atoms, spin-polarised, light settings): from 8 s (147 k-points) to 34 s (120 k-points) on 16 vCPUs, summing to 70 s.", "Our DFT code, r²SCAN relaxation, 2 runs (12 atoms, 4 steps): 8 s (567 k-points) and 9 s (245 k-points) on 16 vCPUs (Intel Xeon).", "Our DFT code, r²SCAN single point with band energies (12 atoms, 245 k-points, bands at 109 k-points): 6 s on 16 vCPUs (AMD EPYC).", "Our DFT code, r²SCAN single point with density of states (12 atoms, 108 k-points, 864-point k-mesh for the density of states): 28 s on 4 vCPUs (Intel Xeon).", "Our DFT code, r²SCAN+SOC single point with density of states (12 atoms, 108 k-points, 864-point k-mesh for the density of states): 21 s on 16 vCPUs (Intel Xeon).", "Together these used 46 vCPU-minutes."]}}